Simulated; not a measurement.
{"material": "amorphous Al₅₄B₄₆ oxide", "family": "silicate glasses and oxynitrides", "design": {"base": "Al", "second": "B", "second_percent": 46, "third": null, "third_percent": 0, "fourth": null, "fourth_percent": 0, "nitrogen": 0}, "nominal_atomic_percent": {"Al": 21.6, "B": 18.4, "O": 60.0}, "method": "One cell of this glass, which learned potentials quenched from the melt and DFT then relaxed. One cell's values scatter about the glass's. Springs kept the hot anions from pairing. So fast a quench leaves more disorder than a real glass has, and the composition may really crystallise or unmix. VASP then calculated the cells in r²SCAN+rVV10 at one k-point, without spin. A cell counts as relaxed if no force is over 0.15 eV/Å. A learned potential proposes how the ions follow a strain or a field, and directions in which it slides are pinned. That can leave one cell's modulus a fifth too high. The moduli are Voigt's averages, an upper bound. Neighbours are counted within 1.32 times the cation's usual distance to its three nearest anions, and their means are over the cations. The mean bond length averages each kind of bond's median. The formation energy is from the elements' crystals and molecules, whose runs had their own cutoff and k-meshes, with no correction. The electrons' responses are plain r²SCAN's. The spectrum is of independent electrons on a finer mesh, with the empty bands raised by HSE06's shift. Tauc's line is fitted where α is 30,000 to 200,000 per cm, and no gap is given where it ends well below the cells' lowest transitions. The index is at 633 nm, from ε∞ in a finite field, with that spectrum's dispersion.", "check_against_measurements": {"summary": "Against measurements on dense films and bulk glasses of oxides and oxynitrides, this method's mean error, and its root-mean-square error in a change, were: density 1% low and 5% (45 cases); Young's modulus 18% low and 21% (29 cases); index 1% high and 3% (34 cases); dielectric constant κ 3% low and 37% (76 cases); Tauc gap 13% low and 23% (31 cases, and 1 with no value). Over amorphous materials of all sorts, they were 1% high and 2% for 50 bond lengths, and 1% high and 13% for 53 coordination numbers. No formation energy or thermal conductivity was compared.", "properties": {"density": {"bar": "met", "least_change_taken_as_resolved": "12%"}, "Young's modulus": {"bar": "missed, with an error in a change of 21% (23% among films), against a bar of 11% and 64% for predicting no change", "least_change_taken_as_resolved": "26%"}, "refractive index": {"bar": "missed, with an error in a change of 4.1% among films, against a bar of 3.5% and 19% for predicting no change", "least_change_taken_as_resolved": "7%"}, "dielectric constant κ": {"bar": "missed, with an error in a change of 37% (45% among films), against a bar of 15% and 90% for predicting no change", "least_change_taken_as_resolved": "57%"}, "Tauc gap": {"bar": "missed, with an error in a change of 23%, against a bar of 9% and 39% for predicting no change", "least_change_taken_as_resolved": "26%"}, "mean bond length": {"bar": "missed, with an error in a change of 2.7% among films, against a bar of 2% and 22% for predicting no change", "least_change_taken_as_resolved": "4%"}, "mean coordination number": {"bar": "missed, with an error in a change of 13% (15% among films), against a bar of 10% and 69% for predicting no change", "least_change_taken_as_resolved": "17%"}}}, "atoms_in_the_cell": {"Al": 22, "B": 18, "O": 60}, "density_g_per_cm3": 2.683, "youngs_modulus_gpa": 111.629, "mean_coordination": 4.125, "mean_bond_length_angstrom": 1.682, "formation_energy_ev_per_atom": -2.888, "static_dielectric_constant": 8.108, "refractive_index": 1.597, "tauc_gap_ev": 6.466, "bulk_modulus_gpa": 69.285, "shear_modulus_gpa": 45.323, "electronic_dielectric_constant": 2.519, "hse06_gap_between_levels_at_gamma_ev": 6.136, "failures": [], "structure_from_the_learned_potential": {"cubic_cell_side_angstrom": 10.269, "positions_angstrom": {"Al": [[0.969, 2.8, 2.404], [2.466, 8.51, 8.779], [0.704, 0.402, 0.196], [1.2, 5.848, 4.624], [4.991, 3.711, 7.257], [4.825, 7.454, 0.645], [3.71, 8.906, 5.755], [7.043, 8.502, 6.471], [2.589, 5.777, 9.759], [3.658, 0.955, 7.783], [4.265, 7.989, 3.212], [6.033, 0.819, 6.715], [6.112, 6.746, 8.577], [4.25, 4.379, 4.766], [3.456, 4.95, 2.146], [8.108, 5.94, 4.241], [9.381, 1.506, 6.232], [6.48, 3.44, 2.505], [10.114, 9.167, 5.429], [7.466, 0.599, 4.264], [6.846, 9.269, 1.433], [8.595, 1.144, 1.558]], "B": [[8.926, 7.436, 1.873], [2.476, 4.553, 7.199], [8.751, 1.854, 9.082], [3.261, 0.274, 0.094], [0.619, 0.214, 2.967], [0.982, 6.587, 1.78], [9.226, 3.925, 2.606], [1.125, 0.371, 7.726], [6.439, 9.526, 9.199], [8.885, 7.253, 7.396], [1.5, 8.216, 3.941], [6.921, 2.949, 5.261], [9.215, 4.104, 5.377], [6.946, 2.882, 0.119], [2.674, 2.321, 0.97], [5.291, 4.898, 10.035], [0.915, 6.305, 7.55], [5.589, 6.822, 5.69]], "O": [[8.888, 8.369, 6.532], [1.466, 6.851, 8.654], [0.96, 7.656, 5.178], [9.39, 1.75, 7.944], [1.233, 1.326, 3.349], [9.957, 3.037, 5.583], [1.625, 5.509, 6.574], [5.01, 5.59, 5.747], [1.345, 2.083, 0.653], [4.983, 4.19, 3.078], [8.012, 8.049, 1.109], [2.715, 3.242, 1.993], [3.354, 3.831, 6.437], [4.844, 7.81, 4.847], [5.563, 3.23, 5.606], [7.647, 2.695, 9.252], [2.277, 9.874, 0.729], [8.737, 7.165, 3.191], [3.683, 1.549, 0.485], [7.426, 1.896, 6.153], [7.161, 2.229, 1.305], [1.389, 7.017, 3.063], [2.855, 8.75, 4.027], [5.426, 4.924, 8.491], [0.945, 9.781, 8.845], [0.492, 0.155, 6.528], [9.376, 2.579, 2.295], [2.467, 4.481, 8.524], [6.731, 9.844, 7.865], [0.585, 9.314, 3.727], [6.576, 9.855, 5.374], [5.812, 8.342, 9.482], [5.08, 2.017, 7.862], [6.049, 3.853, 0.423], [10.116, 7.051, 1.225], [7.581, 0.079, 2.596], [6.8, 0.012, 10.25], [9.265, 1.157, 10.159], [6.933, 2.327, 3.913], [9.063, 0.328, 4.908], [3.693, 10.041, 9.156], [0.214, 4.425, 2.779], [2.002, 1.399, 7.827], [7.77, 7.096, 8.094], [7.806, 4.174, 5.323], [2.71, 5.002, 4.008], [5.915, 6.171, 0.04], [3.958, 4.838, 0.289], [4.119, 6.637, 2.16], [5.571, 7.527, 7.004], [7.995, 4.547, 2.776], [2.705, 8.595, 7.078], [7.022, 6.923, 5.27], [9.708, 5.346, 4.97], [10.142, 0.107, 1.795], [5.224, 8.77, 1.902], [4.328, 0.229, 6.301], [9.862, 6.339, 7.358], [3.431, 7.399, 9.829], [1.831, 5.733, 1.136]]}}, "structure_relaxed_by_dft": {"cubic_cell_side_angstrom": 10.266, "positions_angstrom": {"Al": [[0.969, 2.808, 2.404], [2.469, 8.497, 8.776], [0.702, 0.393, 0.207], [1.21, 5.853, 4.642], [4.991, 3.699, 7.259], [4.827, 7.454, 0.647], [3.709, 8.911, 5.75], [7.033, 8.496, 6.462], [2.584, 5.77, 9.757], [3.669, 0.95, 7.781], [4.266, 7.994, 3.206], [6.041, 0.817, 6.707], [6.107, 6.742, 8.575], [4.24, 4.362, 4.767], [3.455, 4.951, 2.15], [8.102, 5.941, 4.229], [9.383, 1.508, 6.229], [6.472, 3.437, 2.501], [10.106, 9.166, 5.435], [7.467, 0.596, 4.251], [6.83, 9.282, 1.418], [8.601, 1.147, 1.565]], "B": [[8.913, 7.445, 1.86], [2.471, 4.532, 7.202], [8.76, 1.85, 9.079], [3.274, 0.272, 0.105], [0.626, 0.221, 2.979], [0.98, 6.582, 1.784], [9.214, 3.928, 2.592], [1.123, 0.377, 7.73], [6.427, 9.527, 9.19], [8.877, 7.253, 7.394], [1.5, 8.214, 3.944], [6.919, 2.95, 5.261], [9.216, 4.108, 5.376], [6.948, 2.878, 0.114], [2.678, 2.331, 0.965], [5.287, 4.892, 10.033], [0.917, 6.297, 7.544], [5.577, 6.817, 5.686]], "O": [[8.877, 8.367, 6.52], [1.475, 6.844, 8.647], [0.962, 7.651, 5.189], [9.412, 1.736, 7.943], [1.245, 1.335, 3.354], [9.959, 3.038, 5.581], [1.624, 5.496, 6.573], [4.986, 5.589, 5.736], [1.343, 2.079, 0.654], [4.973, 4.179, 3.08], [7.996, 8.062, 1.095], [2.711, 3.254, 1.989], [3.352, 3.813, 6.438], [4.844, 7.814, 4.843], [5.561, 3.228, 5.608], [7.653, 2.693, 9.239], [2.286, 9.878, 0.753], [8.714, 7.168, 3.178], [3.691, 1.557, 0.485], [7.431, 1.898, 6.16], [7.171, 2.231, 1.304], [1.388, 7.015, 3.068], [2.856, 8.753, 4.03], [5.419, 4.919, 8.484], [0.954, 9.778, 8.856], [0.49, 0.152, 6.53], [9.374, 2.57, 2.321], [2.459, 4.467, 8.53], [6.727, 9.836, 7.854], [0.586, 9.314, 3.74], [6.582, 9.854, 5.369], [5.81, 8.336, 9.484], [5.088, 2.01, 7.864], [6.048, 3.848, 0.425], [10.112, 7.058, 1.224], [7.578, 0.078, 2.586], [6.767, 0.035, 10.238], [9.264, 1.149, 10.162], [6.933, 2.322, 3.91], [9.065, 0.337, 4.897], [3.695, 10.034, 9.154], [0.206, 4.441, 2.739], [2.014, 1.395, 7.822], [7.762, 7.09, 8.091], [7.805, 4.175, 5.319], [2.701, 4.994, 4.013], [5.911, 6.166, 0.044], [3.953, 4.833, 0.293], [4.128, 6.632, 2.166], [5.563, 7.523, 7.005], [7.979, 4.549, 2.768], [2.711, 8.593, 7.077], [7.019, 6.912, 5.269], [9.709, 5.35, 4.956], [10.143, 0.109, 1.805], [5.214, 8.777, 1.896], [4.335, 0.23, 6.297], [9.864, 6.347, 7.356], [3.424, 7.396, 9.839], [1.834, 5.729, 1.138]]}}, "run_times": ["melt and quench on the learned potential PET-MAD-S 1.6, 6 runs (100 atoms): 4,538 to 5,126 s each on 4 vCPUs (Intel Xeon).", "r²SCAN+rVV10 relaxation in VASP, 6 runs (100 atoms): 172 to 455 s each on 16 vCPUs (AMD EPYC, Intel Xeon).", "r²SCAN response to a field in VASP, 4 runs (100 atoms): 468 to 3,882 s each on 16 vCPUs (AMD EPYC, Intel Xeon).", "r²SCAN+rVV10 force constants in VASP, 4 runs (100 atoms): 500 to 660 s each on 16 vCPUs (AMD EPYC).", "r²SCAN+rVV10 elastic constants in VASP, 6 runs (100 atoms): 543 to 813 s each on 16 vCPUs (AMD EPYC, Intel Xeon).", "HSE06 levels in VASP, 4 runs (100 atoms): 81 to 133 s each on 16 vCPUs (AMD EPYC, Intel Xeon).", "r²SCAN optical spectrum in VASP, 4 runs (100 atoms): 264 to 329 s each on 16 vCPUs (AMD EPYC, Intel Xeon).", "r²SCAN response to a field in VASP (again, by damped steps, as the Born charges had missed their sum rule) (100 atoms): 1,441 s on 16 vCPUs (AMD EPYC)."]}